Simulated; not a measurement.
{"formula": "La3Ga5SnO14", "space_group": "P321", "property": "point defect", "of": {"defect": "Nd on La's site"}, "method": {"name": "r²SCAN supercell at one k-point, searched from several starting structures in PBEsol, corrected for its size, and set against HSE06's band edges, with the 4f electrons of Nd held in the core, as many as Nd³⁺ has", "program": "VASP 6.6.1, with our DFT code for the band edges and the permittivity, and pydefect 0.10.1 for the correction", "known_error": "This sort of defect wasn't checked systematically, but donors' levels deeper than 0.1 eV were 0.4 eV from measured ones on average, and anion vacancies' 0.6 eV; any level at which the 4f shell of Nd gains or loses an electron is missing, and so is any charge that needs one; formation energies were 0.5 eV off for Schottky and Frenkel pairs, nearly all in halides, and a like calculation of neutral oxygen vacancies was 0.8 eV off."}, "notes": ["An electron that might trap itself beside it wasn't sought. Only the nearest neighbours are listed, so longer bonds may be left out.", "The remaining notes are on the crystal's structure and ground state.", "The gap in r²SCAN is typically 20 to 30% too narrow, by our tests."], "caution": "Some of these results are doubtful; see the notes after them.", "structure": {"cell": {"a": 8.281, "c": 5.167}, "sites": [["La", "3e", 0.4279, 0, 0], ["Ga", "2d", "1/3", "2/3", 0.4697], ["Ga", "3f", 0.7558, 0, 0.5], ["Sn", "1a", 0, 0, 0], ["O", "2d", "1/3", "2/3", 0.8191], ["O", "6g", 0.0828, 0.2266, 0.7585], ["O", "6g", 0.147, 0.6886, 0.3049]], "relaxed_in": "r²SCAN", "starting_structure": "a measured one from the Crystallography Open Database"}, "values": {"stable_charges": null, "transition_levels": null, "formation_energy_with_fermi_level_at_valence_band_top_eV": null, "formation_energy_with_fermi_level_in_mid_gap_eV": null}, "ground_state": {"method": "r²SCAN", "program": "our DFT code", "energy_above_hull_meV_per_atom": 0, "magnetic_order": "none"}, "notes_on_the_results": {"notes": ["By its imaginary polar vibration the perfect crystal would distort at 0 K, and these numbers are for the undistorted form.", "Charges from +4 to −2 were calculated, in a supercell of 69 atoms whose images lie 9.8 Å apart. There, at one mean-value k-point, away from Γ, VASP relaxed 22 defect structures with PBEsol, and then, with r²SCAN, the best at each charge that the defect held. A relaxation stops, often at its first step in the second functional, once it is predicted to gain under 4 meV more in the first or 8 meV in the second, and that gain is counted. One that runs out of steps may have up to 50 meV left. The size correction (after Kumagai and Oba) uses a static permittivity taken as 19 to 112 by axis. In our DFT code's perturbation theory with r²SCAN a polar vibration is imaginary, at 20i cm⁻¹, so the crystal has no static permittivity of its own, and that vibration is taken as real and very soft.", "The band edges are HSE06's, by our DFT code, 5.2 eV apart. Aligned by the mean electrostatic potential, HSE06's valence-band top lies 0.77 eV below r²SCAN's, and its conduction-band bottom 0.30 eV above r²SCAN's, whose gap is 4.11 eV with the supercell's settings. These values leave out spin–orbit coupling, which hardly changes the ground state's gap. Unless it is said below, a deep level stays put while those edges move, so its depth changes by that edge's shift.", "The defect's levels aren't settled, since at a charge of +4 the whole cell rearranged. Started from the same rearrangement, the perfect supercell gains nothing that matters in PBEsol, so the rearrangement is the defect's own, and reaches too far for this cell.", "The study goes on without counting those runs of the defect, so none of the numbers below is settled. That leaves no calculated state at a charge of +4, though one there may be stable. It may lie far lower, so any formation energy below may be far too high, and any charge beyond those that were calculated is a guess. As the Fermi level rises through the gap, the defect's charge goes from +3 to +1, then 0. (+3/+1) isn't settled: it comes out 0.29 eV above the valence-band top and 4.89 eV below the conduction-band bottom, but would move towards the trapped hole's level by as much as that one is too deep, divided by its change of charge. The crossing (+3/0) doesn't depend on that, and lies 0.47 eV above the valence-band top. (+1/0) lies 0.84 eV above the valence-band top and 4.33 eV below the conduction-band bottom: its hole traps itself on a single O (one with 1 Ga, 1 Nd and 1 Sn neighbours). That comes from the closed shell's own orbital, counted from the band edge, which avoids the self-interaction that spreads such a carrier. This level moves with that edge, so HSE06's shift is no part of its depth. This study doesn't try the perfect crystal, which may trap a hole as deeply by itself.", "At a charge of 0, it has 7 O at 2.39 to 2.63 Å, where La had 8 O at 2.44 to 2.92 Å (of which 1 O is now 3.29 Å away). At a charge of +3, with one unpaired electron and 82% of the atoms' spin on two O, it has 8 O at 2.28 to 2.80 Å, where La had 8 O at 2.44 to 2.92 Å (of which 1 O is now 3.92 Å away), and lies 0.7 Å off the site, and one O atom has moved 1.5 Å off its site, and two O have formed a bond of 1.35 Å. At a charge of +1 the defect has the trapped hole. 75% of its orbital is on one O. The O's bond to Ga, of 1.85 Å, lengthens by 0.06 Å, its bond to Sn, of 2.06 Å, lengthens by 0.14 Å, and its bond to Nd, of 2.40 Å, lengthens by 0.13 Å.", "Formation energy, not settled: 0.23 eV with the Fermi level in mid-gap (−1.19 eV at the valence-band top and 0.23 eV at the conduction-band bottom), under the conditions of growth that favour the defect most, with chemical potentials, counted from the elements at 0 K, of −7.95 eV for Nd and −8.01 eV for La, in equilibrium with solid Ga₂O₃ from the Materials Project, solid La₂Sn₂O₇ from the Materials Project and solid Nd₃Ga₅O₁₂ from the Materials Project. Where the energy is below zero, the defect would form until it had moved the Fermi level.", "At a charge of +1 the defect can capture an electron from the conduction-band bottom, which frees 4.33 eV. Its luminescence isn't settled, since its levels aren't, so these numbers are only for information. The atoms then move, by 2.8 amu^½ Å in mass-weighted distance, and give 1.17 eV to phonons, so the emission peaks at 3.16 eV. Of that relaxation, 0.43 eV is the correction for the cell's size, mostly for the ions' polarisation beyond it. The motion and its forces are only those within the cell. By the forces that set off that motion, the phonons' mean energy is 50 meV, and so the Huang–Rhys factor is 23. That makes the band 0.57 eV wide at half its height in the cold, and 0.66 eV at 300 K. The two states' parabolas cross 2.1 eV up, which is the classical barrier to capture without light. Any error in HSE06's gap passes into these energies.", "At a charge of +4 at least one starting structure didn't settle, or rearranged the whole cell, and is left out. The 4f electrons of Nd are held in the core, so any band edge, level or trapping that they would bring is left out.", "These further numbers aren't settled. A state at a charge of +4 isn't counted, since the whole cell rearranged. If it is counted, then by r²SCAN's own states, at +4, +3, +2, +1 and 0, without the trapped one, (+4/0) lies 0.58 eV above the valence-band top."]}, "run_times": {"this_property": ["Our DFT code, r²SCAN single point (23 atoms, 36 k-points): 14 s on 4 vCPUs (AMD EPYC).", "Our DFT code, HSE06 single point with band energies (23 atoms, 36 k-points, bands at 1 k-point): 1.8 min on 16 vCPUs (AMD EPYC).", "Our DFT code, r²SCAN single point with band energies (23 atoms, 72 k-points, bands at 4 k-points): 20 s on 4 vCPUs (AMD EPYC).", "Our DFT code, r²SCAN DFPT Γ-point phonons, permittivity and Born charges with their ground state (23 atoms, 36 k-points, further k-points of its own for the field's response): 80 s on 16 vCPUs (AMD EPYC).", "pydefect, finite-size charge corrections, 30 runs: 2 to 8 s each on 4 vCPUs, summing to 93 s.", "Its runs, timed or not, include those on the perfect crystal, and any on an element, but not those behind its hull of competing phases."]}}